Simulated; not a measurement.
{"formula": "CuIn2PS2", "space_group": "I-4m2", "property": "point defect", "of": {"defect": "Mg on In's site"}, "method": {"name": "r²SCAN supercell at one k-point, searched from several starting structures in PBEsol, corrected for its size, and set against HSE06's band edges", "program": "VASP 6.6.1, with our DFT code for the band edges and the permittivity, and pydefect 0.10.1 for the correction", "known_error": "Twenty-four acceptors' levels were 0.26 eV from measured ones on average, and mostly too deep; formation energies were 0.5 eV off for Schottky and Frenkel pairs, nearly all in halides, and a like calculation of neutral oxygen vacancies was 0.8 eV off."}, "notes": ["Charges from +1 to −1 were calculated, in a supercell of 54 atoms whose images lie 12.0 Å apart. There, at one mean-value k-point, away from Γ, VASP relaxed eight defect structures with PBEsol, and then, with r²SCAN, the best at each charge that the defect held. A relaxation stops, often at its first step in the second functional, once it is predicted to gain under 4 meV more in the first or 8 meV in the second, and that gain is counted. One that runs out of steps may have up to 50 meV left. The size correction (after Kumagai and Oba) uses a static permittivity of 11.1 to 11.8 by axis, from our DFT code's perturbation theory with r²SCAN. That functional gives this crystal a direct gap of only 0.22 eV, so the permittivity is a rough one, from a coarse k-mesh that avoids the points of high symmetry.", "Only the nearest neighbours are listed, so longer bonds may be left out.", "The remaining notes are on the crystal's structure and ground state.", "r²SCAN puts Cu's and Ag's filled d levels too high, so such a compound's gap is typically 0.6 to 1.1 eV too narrow, and can close."], "values": {"host_band_gap_eV": 0.98, "stable_charges": [0, -1], "transition_levels": [{"charges": "0/-1", "above_valence_band_eV": 0.05, "below_conduction_band_eV": 0.93, "kind": "shallow acceptor"}], "formation_energy_with_fermi_level_at_valence_band_top_eV": {"0": 1.52, "-1": 1.57}, "formation_energy_with_fermi_level_in_mid_gap_eV": 1.08, "growth_for_these_energies": {"favours_the_defect": "most", "chemical_potentials_from_elements_at_0_K_eV": {"Mg": -2.38, "In": -0.54}, "in_equilibrium_with": ["the phases into which the crystal would decompose, in its place", "solid InP from the Materials Project", "solid CuInS₂ from the Materials Project", "solid Cu₂P from Alexandria", "solid CuP₂ from the Materials Project", "solid MgS from the Materials Project"]}}, "structure": {"cell": {"a": 4.039, "c": 16.707}, "sites": [["Cu", "2a", 0, 0, 0], ["In", "4e", 0, 0, 0.3409], ["P", "2c", 0, 0.5, 0.25], ["S", "4f", 0, 0.5, 0.5699]], "relaxed_in": "r²SCAN", "starting_structure": "a calculated one, made by putting other elements into a structure from the Materials Project or the Crystallography Open Database and relaxing it with the learned potential PET-OMat"}, "ground_state": {"method": "r²SCAN", "program": "our DFT code", "energy_above_hull_meV_per_atom": 16, "magnetic_order": "none"}, "notes_on_the_results": {"notes": ["Aligned by the mean electrostatic potential, HSE06's valence-band top lies 0.64 eV below r²SCAN's, and its conduction-band bottom 0.10 eV above r²SCAN's, whose gap is 0.24 eV with the supercell's settings. Unless it is said below, a deep level stays put while those edges move, so its depth changes by that edge's shift.", "The level (0/−1) is shallow: no deeper state of its hole was found by a search that began in PBEsol, and a hydrogen-like model with a calculated band mass of 0.48 free-electron masses binds it by roughly 0.049 eV.", "At a charge of −1, it has 2 S at 2.43 Å and 2 P at 2.53 Å, where In had 2 S at 2.51 Å and 2 P at 2.53 Å.", "These energies put the crystal 16 meV per atom above its competing phases of other formulas, which is within the functional's error, so it is taken as level with them, which narrows the chemical potentials' range or fixes them."]}, "run_times": {"this_property": ["Our DFT code, r²SCAN single point (6 atoms, 64 k-points): 7 s on 4 vCPUs (AMD EPYC).", "Our DFT code, HSE06 single point with band energies, 2 runs (6 atoms, 147 k-points): 39 s (bands at 1 k-point) and 53 s (bands at 3 k-points) on 16 vCPUs (AMD EPYC).", "Our DFT code, HSE06 single point (6 atoms, 147 k-points): 48 s on 16 vCPUs (Intel Xeon).", "Our DFT code, r²SCAN single point with band energies (6 atoms, 147 k-points, bands at 4 k-points): 7 s on 4 vCPUs (AMD EPYC).", "Our DFT code, r²SCAN DFPT permittivity and Born charges with their ground state (6 atoms, 64 k-points): 2.6 min on 4 vCPUs (AMD EPYC).", "Our DFT code, r²SCAN DFPT Γ-point phonons with their ground state (6 atoms, 64 k-points): 11 min on 4 vCPUs (AMD EPYC).", "pydefect, finite-size charge corrections, 7 runs: 2 s each on 4 vCPUs, summing to 14 s.", "Its runs, timed or not, include those on the perfect crystal, and any on an element, but not those behind its hull of competing phases."]}}